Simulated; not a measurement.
{"formula": "Nd2MoO6", "space_group": "I4_1/acd", "property": "large polarons", "method": {"name": "r²SCAN, by Fröhlich's model and Feynman's solution of it, from the band masses, the Born charges and the vibrations at Γ", "program": "our DFT code", "known_error": "In our tests on six simple semiconductors and halides, the electrons' coupling lay within 20% of the value that follows from measurements in five (listed by Devreese, arXiv:cond-mat/0004497) and was half of it in CuCl (whose measured phonon we took from memory), and holes, edges of d or f bands and compounds of Pb, Bi or Po weren't tested; none of those tests used our PAW files with 4f in the core."}, "notes": ["With 4f held in the core, the band edges are those of the other electrons, and the real crystal may have a 4f level between them.", "Masses are in electron masses, at the polar phonons' energy from each band edge, and α is the Fröhlich coupling. The model leaves out short-range forces, which can trap a carrier whatever its α.", "Here k is in the reciprocal vectors of the cell that is given.", "The remaining notes are on the crystal's structure and ground state.", "Nd is calculated as trivalent, with its 4f electrons held in the core, so their moment and levels are left out. Its PAW file is pslibrary's, regenerated with an added f projector that was set by agreement with VASP.", "The gap in r²SCAN is usually too narrow, but the 4f levels that are left out, above all Pr's and Tb's, can really lie inside a wide gap, and make the real one narrower still."], "caution": "Some of these results are doubtful; see the notes after them.", "structure": {"origin_choice": 2, "cell": {"a": 5.693, "c": 31.704}, "sites": [["Nd", "16d", 0, 0.25, 0.0381], ["Mo", "8a", 0, 0.25, 0.375], ["O", "16e", 0.2439, 0, 0.25], ["O", "32g", 0.1688, 0.0783, 0.8391]], "relaxed_in": "r²SCAN", "starting_structure": "a calculated one from the Materials Project"}, "values": {"electron_frohlich_coupling": 6.42, "electron_polaron_binding_meV": null, "electron_polaron_mass_m_e": null, "hole_frohlich_coupling": 5.15, "hole_polaron_binding_meV": 301, "hole_polaron_mass_m_e": null, "mean_longitudinal_polar_phonon_meV": 54}, "ground_state": {"method": "r²SCAN", "program": "our DFT code", "energy_above_hull_meV_per_atom": 0, "magnetic_order_without_4f_moments": "none"}, "notes_on_the_results": {"notes": ["ε∞ is 4.25 and ε₀ is 13.9, and 1/ε∞ − 1/ε₀, as a mean over directions, is 0.163. The longitudinal polar modes that screen most lie between 17 and 110 meV. One mean stands for them only roughly.", "Electrons, at Γ: the conductivity mass is 4.2, and α uses ⟨√m⟩² = 5.7, over 2 bands. Summed over the polar modes, α is 6.42, and with a mean phonon of 54 meV the length √(ħ/2mω) is 3.5 Å. The polaron is bound by 393 meV, and its mass is 330. With the band's anisotropy, the coupling is taken to add to the polaron's mass as α = 9.36 would in a round band. The bands' mixing, which is left out, would make the polaron heavier. By direction and band, the masses run from about 2.4 to 100 or more, so one mass stands for them only roughly. The polaron's binding and mass count as no value, since so strongly coupled a carrier may well trap itself and hop, which a large polaron's model doesn't describe.", "Holes, at a point near k = (0.47, 0, 1): the conductivity mass is 2.3, and α uses ⟨√m⟩² = 3.6, over 4 bands. Summed over the polar modes, α is 5.15, and with a mean phonon of 54 meV the length √(ħ/2mω) is 4.4 Å. The polaron is bound by 301 meV, and its mass is 53. With the band's anisotropy, the coupling is taken to add to the polaron's mass as α = 7.57 would in a round band. The bands' mixing, which is left out, would make the polaron heavier. By direction and band, the masses run from about 0.95 to 160 or more, so one mass stands for them only roughly. The polaron's mass counts as no value, since at so strong a coupling it rises steeply with any error in α, and the carrier may trap itself."]}, "run_times": {"this_property": ["Our DFT code, r²SCAN DFPT Γ-point phonons, permittivity and Born charges with their ground state (36 atoms, 25 k-points): 41 min on 16 vCPUs (Intel Xeon).", "Our DFT code, r²SCAN single point with band energies, 2 runs (36 atoms, 25 k-points): 13 s (bands at 49 k-points) and 17 s (bands at 98 k-points) on 16 vCPUs.", "Our DFT code, r²SCAN single point with band energies (36 atoms, 25 k-points, bands at 1 k-point): 29 s on 4 vCPUs (Intel Xeon).", "Together these used 11 vCPU-hours."]}}